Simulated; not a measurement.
{"material": "Mo on ZnO(10-10)", "family": "contacts to zinc oxide and gallium oxide", "design": {"semiconductor": "ZnO", "face": "(10-10)", "contact": "Mo"}, "name": "Mo on ZnO(10-10)", "semiconductor": "ZnO", "semiconductor_face": "(10-10)", "contact": "Mo", "contact_structure": "bcc", "contact_space_group": "Im-3m", "spin": "none, so any magnetic order is left out", "terminating_element": null, "segregated_element": null, "method": "Periodic cells of alternating semiconductor and contact, each with two interfaces and its own orientation of the contact, which takes the strain. The learned potential PET-MAD chose each cell's endings and arrangement. Our DFT code then relaxed all but the semiconductor's middle in r²SCAN (PAW, 480 eV). A barrier joins r²SCAN's Fermi level to the bulk's HSE06 band edges through the electrostatic potential in that middle, with spin–orbit coupling in the valence edge. It and the interface energy are means of the cell's two interfaces. The interface energy is against the bulk semiconductor and the strained contact, whose strain energy is the learned potential's, at the chemical potentials given, which are in the middle of any range that is left free, and against the pure element for any added atoms. That with no reservoir has each cell at the potentials that favour it least, of those that the two crystals allow. A relaxation has settled once its forces are under 0.12 eV/Å and the next step promises under 0.03 eV, or once they are under 0.35 eV/Å and two steps have gained under 0.03 eV.", "check_against_measurements": {"summary": "This method failed its comparison with measurements on such contacts. Against published electron barriers of 28 contacts on ZnO and β-Ga₂O₃, it was 0.57 eV off (root mean square), and 0.28 eV too low on average. The difference between two contacts was 0.75 eV off, which is worse than the 0.25 eV of predicting none, as it makes barriers vary with the metal far more than measured ones do. Compounds and interface energies are unchecked. That comparison came before the search was made to favour stoichiometric faces, and a rerun of most of its cases was still worse than predicting none. The calculated gaps of ZnO and β-Ga₂O₃ are only 2.50 and 4.19 eV, against a measured 3.35 (as quoted in Allen's thesis, University of Canterbury, 2008) and 4.88 (as quoted by Mock et al., Physical Review B 96, 245205, 2017), so hole barriers are probably too low. So these values are this method's, and aren't known to be a real contact's.", "properties": {}}, "notes": ["every interface is clean and at 0 K; the search lets the outer 3 to 4 Å of each crystal mix, which for a reactive metal can take up most or all of the contact, as that may be only 11 Å thick", "the search is short and can miss the lowest arrangement, and the barriers have no image lowering or band bending", "the k-mesh is shifted to leave out the zone's centre, so states at a band's very edge aren't sampled; a negative barrier means that the Fermi level lies in the band, and its size is rough", "VASP supplied the band edges' small steps from the k-mesh to the true extrema, and the spin–orbit shift", "in choosing the cells, any more or less O than a stoichiometric face has was priced at whichever end of the semiconductor's range of chemical potentials favours it least"], "caution": "Some of these results are doubtful; see the notes after them.", "electron_barrier_eV": -0.04, "hole_barrier_eV": 2.54, "hse06_band_gap_eV": 2.5, "interface_energy_J_per_m2": 1.67, "interface_energy_with_no_reservoir_J_per_m2": 1.88, "values_are": "means over the cells", "cells_without_a_result": 0, "barrier_standard_error_eV": 0.14, "barrier_standard_error_is": "from the 0.27 eV by which such a contact's cells usually scatter", "chemical_potentials_against_the_elements_eV": {"Zn": -1.64, "O": -1.64, "Mo": 0.0}, "cells": [{"contact_face": "(211)", "contact_strains_percent": [5.6, -1.1], "area_angstrom2": 50.8, "formula": "Mo37O55Zn54", "electron_barrier_eV": -0.01, "hole_barrier_eV": 2.51, "interface_energy_J_per_m2": 1.6, "k_mesh": [6, 4, 1], "largest_force_eV_per_angstrom": 0.055, "relaxation_settled": true, "thickest_mixed_layer_angstrom": 0.4, "contact_atoms": 37, "contact_atoms_over_3.6_angstrom_from_the_semiconductors": 18, "structure_from_the_learned_potential": {"lattice_angstrom": [[0.0, 5.226, 0.0], [-9.716, 0.0, 0.0], [-1.605, -1.518, 37.428]], "species": ["Mo", "Mo", "Mo", "Mo", "Mo", "Mo", "Mo", "Mo", "O", "Mo", "Mo", "Mo", "O", "Zn", "Zn", "Zn", "O", "O", "Zn", "O", "O", "O", "Zn", "Zn", "Zn", "O", "O", "Zn", "O", "Zn", "O", "Zn", "Zn", "O", "O", "Zn", "O", "O", "O", "Zn", "Zn", "Zn", "Zn", "O", "Zn", "O", "Zn", "O", "Zn", "O", "Zn", "O", "Zn", "O", "Zn", "O", "Zn", "O", "Zn", "O", "Zn", "O", "Zn", "O", "Zn", "O", "Zn", "O", "Zn", "O", "Zn", "O", "Zn", "O", "Zn", "O", "Zn", "O", "Zn", "O", "Zn", "O", "Zn", "O", "Zn", "O", "Zn", "O", "Zn", "O", "Zn", "Zn", "Zn", "O", "O", "O", "Zn", "O", "Zn", "O", "Zn", "O", "O", "Zn", "O", "Zn", "Zn", "O", "Zn", "O", "Zn", "O", "Zn", "O", "O", "Zn", "O", "Zn", "O", "Zn", "Mo", "Mo", "Mo", "Mo", "Mo", "Mo", "Mo", "Mo", "Mo", "Mo", "Mo", "Mo", "Mo", "Mo", "Mo", "Mo", "Mo", "Mo", "Mo", "Mo", "Mo", "Mo", "Mo", "Mo", "Mo", "Mo"], "cartesian_positions_angstrom": [[-0.482, 0.072, -15.742], [-2.883, 3.935, -15.711], [-7.754, 1.328, -15.651], [-5.268, 2.619, -15.552], [-2.554, 1.557, -14.505], [-7.504, 4.171, -14.439], [-0.14, 2.883, -14.381], [-4.847, 0.16, -14.328], [-5.78, 3.339, -13.603], [-2.122, 4.452, -13.359], [-6.951, 1.64, -13.253], [-9.498, 0.52, -13.268], [-5.241, 0.848, -12.347], [-4.192, 2.64, -12.344], [-8.764, 3.227, -12.036], [-1.648, 2.257, -11.973], [-8.039, 0.763, -11.872], [-1.266, 0.29, -11.816], [-4.902, 5.228, -10.519], [-4.805, 3.242, -10.515], [-8.169, 3.3, -10.218], [-1.605, 3.046, -10.173], [-8.079, 0.044, -10.035], [-1.611, 5.012, -9.958], [-6.418, 2.639, -9.486], [-3.323, 0.544, -9.416], [-6.379, 0.659, -9.365], [-3.337, 2.53, -9.349], [-9.721, 0.568, -9.165], [-9.699, 2.526, -9.189], [-6.465, 3.236, -7.587], [-3.283, 5.196, -7.483], [-6.44, 5.219, -7.485], [-3.262, 3.211, -7.519], [-9.714, 3.214, -7.38], [-9.709, 5.18, -7.287], [-1.675, 0.606, -6.535], [-8.041, 0.622, -6.526], [-4.857, 0.633, -6.536], [-4.886, 2.611, -6.55], [-8.033, 2.604, -6.535], [-1.665, 2.587, -6.519], [-4.858, 0.004, -4.654], [-4.861, 3.247, -4.699], [-1.629, -0.003, -4.641], [-1.624, 3.245, -4.676], [-8.088, -0.002, -4.639], [-8.089, 3.246, -4.685], [-6.478, 2.62, -3.74], [-6.478, 0.64, -3.74], [-3.239, 2.62, -3.74], [-3.239, 0.64, -3.74], [0.0, 2.62, -3.74], [0.0, 0.64, -3.74], [-3.239, 0.008, -1.87], [-3.239, 3.253, -1.87], [0.0, 0.008, -1.87], [0.0, 3.253, -1.87], [-6.478, 0.008, -1.87], [-6.478, 3.253, -1.87], [-4.858, 2.62, -0.935], [-4.858, 0.64, -0.935], [-1.619, 2.62, -0.935], [-1.619, 0.64, -0.935], [-8.097, 2.62, -0.935], [-8.097, 0.64, -0.935], [-1.619, 0.008, 0.935], [-1.619, 3.253, 0.935], [-8.097, 0.008, 0.935], [-8.097, 3.253, 0.935], [-4.858, 0.008, 0.935], [-4.858, 3.253, 0.935], [-3.239, 2.62, 1.87], [-3.239, 0.64, 1.87], [0.0, 2.62, 1.87], [0.0, 0.64, 1.87], [-6.478, 2.62, 1.87], [-6.478, 0.64, 1.87], [0.0, 0.008, 3.74], [0.0, 3.253, 3.74], [-6.478, 0.008, 3.74], [-6.478, 3.253, 3.74], [-3.239, 0.008, 3.74], [-3.239, 3.253, 3.74], [-1.628, 2.613, 4.643], [-1.625, 0.635, 4.684], [-8.094, 2.613, 4.645], [-8.095, 0.634, 4.683], [-4.852, 2.616, 4.65], [-4.853, 0.634, 4.69], [-4.815, 5.218, 6.539], [-1.67, 5.221, 6.535], [-8.076, 5.224, 6.541], [-1.687, 3.244, 6.52], [-4.817, 3.241, 6.531], [-8.083, 3.237, 6.535], [-0.042, 2.596, 7.333], [-0.02, 0.626, 7.421], [-6.437, 2.59, 7.394], [-6.438, 0.614, 7.478], [-3.249, 2.601, 7.526], [-3.242, 0.613, 7.591], [-0.12, 3.253, 9.197], [-0.071, 5.218, 9.264], [-6.38, 3.227, 9.282], [-6.344, 5.2, 9.329], [-3.26, 5.202, 9.46], [-3.286, 3.216, 9.433], [-8.122, 2.627, 9.861], [-8.076, 0.67, 10.016], [-1.632, 2.632, 10.28], [-1.607, 0.643, 10.37], [-4.879, 2.536, 10.365], [-4.843, 0.559, 10.521], [-8.371, 3.452, 11.626], [-8.109, 0.317, 11.877], [-1.457, 3.346, 12.15], [-1.319, 0.246, 12.248], [-5.154, 3.206, 12.231], [-4.829, 0.028, 12.505], [-9.485, 2.399, 13.015], [-6.978, 3.337, 13.104], [-2.046, 3.566, 14.098], [-4.437, 2.392, 14.094], [-6.859, 1.027, 14.205], [-9.23, 5.104, 14.257], [-1.692, 1.291, 15.264], [-4.033, 5.219, 15.283], [-8.922, 2.666, 15.404], [-6.456, 3.884, 15.482], [-6.098, 1.509, 16.682], [-3.694, 2.812, 16.603], [-8.563, 0.261, 16.686], [-1.272, 4.113, 16.612], [-5.696, 4.37, 17.947], [-3.283, 0.436, 17.854], [-8.136, 3.082, 18.0], [-0.87, 1.753, 17.869], [-5.305, 1.973, 19.233], [-2.865, 3.278, 19.166], [-7.732, 0.698, 19.282], [-0.45, 4.6, 19.186], [-4.915, 4.816, 20.487], [-2.45, 0.902, 20.447], [-7.317, 3.537, 20.539], [-0.046, 2.216, 20.532]]}, "structure_relaxed_in_r2scan": {"lattice_angstrom": [[0.0, 5.226, 0.0], [-9.716, 0.0, 0.0], [-1.64, -1.49, 37.401]], "species": ["Mo", "Mo", "Mo", "Mo", "Mo", "Mo", "Mo", "Mo", "O", "Mo", "Mo", "Mo", "O", "Zn", "Zn", "Zn", "O", "O", "Zn", "O", "O", "O", "Zn", "Zn", "Zn", "O", "O", "Zn", "O", "Zn", "O", "Zn", "Zn", "O", "O", "Zn", "O", "O", "O", "Zn", "Zn", "Zn", "Zn", "O", "Zn", "O", "Zn", "O", "Zn", "O", "Zn", "O", "Zn", "O", "Zn", "O", "Zn", "O", "Zn", "O", "Zn", "O", "Zn", "O", "Zn", "O", "Zn", "O", "Zn", "O", "Zn", "O", "Zn", "O", "Zn", "O", "Zn", "O", "Zn", "O", "Zn", "O", "Zn", "O", "Zn", "O", "Zn", "O", "Zn", "O", "Zn", "Zn", "Zn", "O", "O", "O", "Zn", "O", "Zn", "O", "Zn", "O", "O", "Zn", "O", "Zn", "Zn", "O", "Zn", "O", "Zn", "O", "Zn", "O", "O", "Zn", "O", "Zn", "O", "Zn", "Mo", "Mo", "Mo", "Mo", "Mo", "Mo", "Mo", "Mo", "Mo", "Mo", "Mo", "Mo", "Mo", "Mo", "Mo", "Mo", "Mo", "Mo", "Mo", "Mo", "Mo", "Mo", "Mo", "Mo", "Mo", "Mo"], "cartesian_positions_angstrom": [[-0.507, 0.044, -15.763], [-2.887, 3.9, -15.719], [-7.754, 1.3, -15.679], [-5.24, 2.583, -15.593], [-2.52, 1.529, -14.504], [-7.513, 4.15, -14.456], [-0.142, 2.85, -14.405], [-4.802, 0.134, -14.334], [-5.753, 3.344, -13.665], [-2.097, 4.496, -13.339], [-6.936, 1.675, -13.27], [-9.478, 0.528, -13.273], [-5.246, 0.853, -12.386], [-4.134, 2.651, -12.384], [-8.763, 3.208, -12.055], [-1.618, 2.264, -11.966], [-8.056, 0.938, -11.832], [-1.193, 0.278, -11.773], [-4.911, 5.236, -10.549], [-4.83, 3.251, -10.523], [-8.186, 3.341, -10.214], [-1.61, 3.057, -10.135], [-8.085, 0.073, -10.07], [-1.604, 5.023, -9.944], [-6.437, 2.656, -9.51], [-3.331, 0.556, -9.422], [-6.379, 0.676, -9.372], [-3.355, 2.547, -9.374], [-9.712, 0.594, -9.148], [-9.695, 2.552, -9.183], [-6.469, 3.244, -7.584], [-3.293, 5.204, -7.507], [-6.442, 5.228, -7.511], [-3.272, 3.218, -7.518], [-9.717, 3.227, -7.356], [-9.705, 5.195, -7.292], [-1.684, 0.612, -6.536], [-8.035, 0.631, -6.519], [-4.861, 0.635, -6.536], [-4.892, 2.614, -6.56], [-8.033, 2.611, -6.539], [-1.674, 2.593, -6.53], [-4.858, 0.004, -4.668], [-4.862, 3.247, -4.692], [-1.629, -0.002, -4.656], [-1.626, 3.245, -4.67], [-8.087, -0.001, -4.65], [-8.089, 3.248, -4.673], [-6.478, 2.62, -3.74], [-6.478, 0.64, -3.74], [-3.239, 2.62, -3.74], [-3.239, 0.64, -3.74], [0.0, 2.62, -3.74], [0.0, 0.64, -3.74], [-3.239, 0.008, -1.87], [-3.239, 3.253, -1.87], [0.0, 0.008, -1.87], [0.0, 3.253, -1.87], [-6.478, 0.008, -1.87], [-6.478, 3.253, -1.87], [-4.858, 2.62, -0.935], [-4.858, 0.64, -0.935], [-1.619, 2.62, -0.935], [-1.619, 0.64, -0.935], [-8.097, 2.62, -0.935], [-8.097, 0.64, -0.935], [-1.619, 0.008, 0.935], [-1.619, 3.253, 0.935], [-8.097, 0.008, 0.935], [-8.097, 3.253, 0.935], [-4.858, 0.008, 0.935], [-4.858, 3.253, 0.935], [-3.239, 2.62, 1.87], [-3.239, 0.64, 1.87], [0.0, 2.62, 1.87], [0.0, 0.64, 1.87], [-6.478, 2.62, 1.87], [-6.478, 0.64, 1.87], [0.0, 0.008, 3.74], [0.0, 3.253, 3.74], [-6.478, 0.008, 3.74], [-6.478, 3.253, 3.74], [-3.239, 0.008, 3.74], [-3.239, 3.253, 3.74], [-1.629, 2.612, 4.654], [-1.625, 0.634, 4.677], [-8.094, 2.614, 4.66], [-8.095, 0.634, 4.679], [-4.852, 2.615, 4.662], [-4.853, 0.634, 4.681], [-4.813, 5.222, 6.547], [-1.665, 5.222, 6.544], [-8.081, 5.229, 6.555], [-1.687, 3.247, 6.515], [-4.817, 3.245, 6.528], [-8.086, 3.243, 6.536], [-0.045, 2.603, 7.355], [-0.023, 0.632, 7.427], [-6.436, 2.6, 7.413], [-6.438, 0.624, 7.466], [-3.249, 2.607, 7.541], [-3.237, 0.619, 7.581], [-0.126, 3.268, 9.2], [-0.067, 5.232, 9.295], [-6.384, 3.246, 9.28], [-6.355, 5.22, 9.34], [-3.254, 5.214, 9.475], [-3.28, 3.229, 9.426], [-8.125, 2.648, 9.887], [-8.079, 0.692, 10.022], [-1.634, 2.641, 10.302], [-1.61, 0.648, 10.388], [-4.878, 2.559, 10.381], [-4.84, 0.584, 10.478], [-8.36, 3.456, 11.634], [-8.051, 0.312, 11.901], [-1.469, 3.287, 12.156], [-1.336, 0.263, 12.288], [-5.119, 3.25, 12.214], [-4.914, 0.064, 12.49], [-9.456, 2.411, 13.054], [-6.947, 3.337, 13.129], [-2.016, 3.565, 14.102], [-4.417, 2.369, 14.111], [-6.859, 0.986, 14.216], [-9.268, 5.142, 14.277], [-1.696, 1.28, 15.306], [-3.998, 5.21, 15.277], [-8.91, 2.668, 15.428], [-6.434, 3.881, 15.48], [-6.089, 1.492, 16.688], [-3.677, 2.813, 16.618], [-8.553, 0.267, 16.71], [-1.26, 4.115, 16.632], [-5.678, 4.354, 17.945], [-3.302, 0.438, 17.873], [-8.129, 3.08, 17.991], [-0.874, 1.746, 17.869], [-5.306, 1.976, 19.208], [-2.882, 3.282, 19.148], [-7.743, 0.687, 19.232], [-0.482, 4.59, 19.157], [-4.953, 4.814, 20.443], [-2.479, 0.903, 20.403], [-7.36, 3.524, 20.494], [-0.074, 2.202, 20.494]]}}, {"contact_face": "(310)", "contact_strains_percent": [4.9, 2.8], "area_angstrom2": 67.7, "formula": "Mo52O72Zn72", "electron_barrier_eV": 0.01, "hole_barrier_eV": 2.49, "interface_energy_J_per_m2": 1.9, "rough_electron_barriers_at_the_semiconductors_upper_and_lower_faces_from_the_field_in_its_middle_eV": [0.23, -0.21], "k_mesh": [4, 4, 1], "largest_force_eV_per_angstrom": 0.075, "relaxation_settled": true, "thickest_mixed_layer_angstrom": 0.0, "contact_atoms": 52, "contact_atoms_over_3.6_angstrom_from_the_semiconductors": 28, "structure_from_the_learned_potential": {"lattice_angstrom": [[6.478, 0.0, 0.0], [0.0, 10.451, 0.0], [-0.007, 4.475, 38.005]], "species": ["Mo", "Mo", "Mo", "Mo", "Mo", "Mo", "Mo", "Mo", "Mo", "Mo", "Mo", "Mo", "Mo", "Mo", "Mo", "Mo", "Zn", "Zn", "Zn", "Zn", "O", "O", "O", "O", "O", "O", "O", "O", "Zn", "Zn", "Zn", "Zn", "Zn", "Zn", "Zn", "Zn", "O", "O", "O", "O", "O", "O", "O", "O", "Zn", "Zn", "Zn", "Zn", "O", "O", "O", "O", "Zn", "Zn", "Zn", "Zn", "Zn", "O", "Zn", "O", "Zn", "O", "Zn", "O", "Zn", "O", "Zn", "O", "Zn", "O", "Zn", "O", "Zn", "O", "Zn", "O", "Zn", "O", "Zn", "O", "Zn", "O", "Zn", "O", "Zn", "O", "Zn", "O", "Zn", "O", "Zn", "O", "Zn", "O", "Zn", "O", "Zn", "O", "Zn", "O", "Zn", "O", "Zn", "O", "Zn", "O", "Zn", "O", "Zn", "O", "Zn", "O", "Zn", "O", "Zn", "O", "Zn", "O", "Zn", "O", "Zn", "Zn", "Zn", "Zn", "O", "O", "O", "O", "Zn", "Zn", "Zn", "Zn", "O", "O", "O", "O", "O", "O", "O", "O", "Zn", "Zn", "Zn", "Zn", "Zn", "Zn", "Zn", "Zn", "O", "O", "O", "O", "O", "O", "O", "O", "Zn", "Zn", "Zn", "Zn", "Mo", "Mo", "Mo", "Mo", "Mo", "Mo", "Mo", "Mo", "Mo", "Mo", "Mo", "Mo", "Mo", "Mo", "Mo", "Mo", "Mo", "Mo", "Mo", "Mo", "Mo", "Mo", "Mo", "Mo", "Mo", "Mo", "Mo", "Mo", "Mo", "Mo", "Mo", "Mo", "Mo", "Mo", "Mo", "Mo"], "cartesian_positions_angstrom": [[2.438, 5.836, -15.947], [0.802, 0.61, -15.948], [4.041, 0.61, -15.948], [5.677, 5.836, -15.947], [2.404, 8.9, -14.975], [0.84, 3.674, -14.975], [5.643, 8.9, -14.975], [4.079, 3.674, -14.975], [2.456, 1.563, -13.983], [4.021, 6.786, -13.982], [5.695, 1.562, -13.983], [0.782, 6.786, -13.982], [3.988, 10.09, -13.213], [0.749, 10.09, -13.213], [5.731, 4.862, -13.211], [2.493, 4.861, -13.211], [0.924, 2.838, -12.201], [2.318, 8.065, -12.201], [4.163, 2.838, -12.201], [5.556, 8.066, -12.201], [5.571, 0.472, -12.069], [2.332, 0.472, -12.07], [4.144, 5.698, -12.069], [0.906, 5.698, -12.069], [1.787, 8.424, -10.332], [1.45, 3.198, -10.33], [5.026, 8.424, -10.332], [4.688, 3.198, -10.33], [4.983, 10.419, -10.186], [1.744, 10.419, -10.186], [1.491, 5.193, -10.185], [4.73, 5.193, -10.185], [0.154, 7.791, -9.34], [3.393, 7.791, -9.34], [6.32, 2.565, -9.34], [3.081, 2.565, -9.34], [0.129, 0.6, -9.306], [3.107, 5.827, -9.305], [3.368, 0.6, -9.306], [6.346, 5.827, -9.305], [3.19, 3.215, -7.503], [0.049, 8.441, -7.503], [6.428, 3.215, -7.503], [3.287, 8.441, -7.503], [0.038, 10.419, -7.414], [3.277, 10.419, -7.414], [3.199, 5.193, -7.413], [6.438, 5.193, -7.413], [1.581, 5.842, -6.533], [4.895, 0.617, -6.533], [1.656, 0.617, -6.533], [4.82, 5.842, -6.533], [4.811, 2.595, -6.534], [1.665, 7.821, -6.534], [1.573, 2.595, -6.534], [4.904, 7.821, -6.534], [4.859, -0.001, -4.642], [4.862, 8.471, -4.691], [4.857, 5.225, -4.641], [4.854, 3.245, -4.691], [1.621, -0.001, -4.642], [1.624, 8.471, -4.691], [1.618, 5.225, -4.641], [1.615, 3.245, -4.691], [3.239, 7.846, -3.74], [3.239, 5.866, -3.74], [3.239, 2.62, -3.74], [3.239, 0.64, -3.74], [6.478, 7.846, -3.74], [6.478, 5.866, -3.74], [6.478, 2.62, -3.74], [6.478, 0.64, -3.74], [6.478, 0.008, -1.87], [6.478, 8.479, -1.87], [6.478, 5.233, -1.87], [6.478, 3.253, -1.87], [3.239, 0.008, -1.87], [3.239, 8.479, -1.87], [3.239, 5.233, -1.87], [3.239, 3.253, -1.87], [4.858, 7.846, -0.935], [4.858, 5.866, -0.935], [4.858, 2.62, -0.935], [4.858, 0.64, -0.935], [1.619, 7.846, -0.935], [1.619, 5.866, -0.935], [1.619, 2.62, -0.935], [1.619, 0.64, -0.935], [1.619, 0.008, 0.935], [1.619, 8.479, 0.935], [1.619, 5.233, 0.935], [1.619, 3.253, 0.935], [4.858, 0.008, 0.935], [4.858, 8.479, 0.935], [4.858, 5.233, 0.935], [4.858, 3.253, 0.935], [6.478, 7.846, 1.87], [6.478, 5.866, 1.87], [6.478, 2.62, 1.87], [6.478, 0.64, 1.87], [3.239, 7.846, 1.87], [3.239, 5.866, 1.87], [3.239, 2.62, 1.87], [3.239, 0.64, 1.87], [3.239, 0.008, 3.74], [3.239, 8.479, 3.74], [3.239, 5.233, 3.74], [3.239, 3.253, 3.74], [6.478, 0.008, 3.74], [6.478, 8.479, 3.74], [6.478, 5.233, 3.74], [6.478, 3.253, 3.74], [1.621, 7.841, 4.651], [1.616, 5.861, 4.684], [1.618, 2.616, 4.651], [1.623, 0.635, 4.684], [4.86, 7.841, 4.651], [4.854, 5.861, 4.684], [4.857, 2.616, 4.651], [4.861, 0.635, 4.684], [1.655, 10.452, 6.545], [4.894, 10.452, 6.545], [4.822, 5.227, 6.545], [1.583, 5.227, 6.545], [4.81, 3.248, 6.522], [1.571, 3.248, 6.522], [1.67, 8.473, 6.523], [4.909, 8.473, 6.523], [3.19, 2.606, 7.423], [0.051, 7.832, 7.424], [3.29, 7.832, 7.424], [6.428, 2.606, 7.423], [3.277, 0.626, 7.503], [6.439, 5.852, 7.503], [0.038, 0.626, 7.503], [3.2, 5.852, 7.503], [3.071, 3.245, 9.288], [3.41, 8.47, 9.289], [0.171, 8.47, 9.289], [6.309, 3.245, 9.288], [3.363, 10.442, 9.361], [0.124, 10.442, 9.361], [3.115, 5.216, 9.36], [6.354, 5.216, 9.36], [1.786, 7.827, 10.197], [4.693, 2.6, 10.194], [5.025, 7.827, 10.197], [1.455, 2.6, 10.194], [4.987, 0.642, 10.342], [1.748, 0.642, 10.342], [1.492, 5.868, 10.34], [4.731, 5.868, 10.34], [0.938, 3.384, 11.964], [4.177, 3.384, 11.964], [5.541, 8.608, 11.968], [2.302, 8.609, 11.968], [5.472, 0.195, 12.224], [2.234, 0.195, 12.224], [1.01, 5.423, 12.223], [4.248, 5.423, 12.223], [0.696, 8.199, 13.303], [3.935, 8.199, 13.303], [5.81, 2.977, 13.298], [2.572, 2.977, 13.298], [2.521, 6.198, 14.313], [5.759, 6.198, 14.313], [0.722, 0.977, 14.313], [3.961, 0.977, 14.313], [5.636, 9.293, 15.19], [2.398, 9.293, 15.19], [4.082, 4.066, 15.192], [0.844, 4.066, 15.192], [0.817, 7.18, 16.175], [4.056, 7.18, 16.175], [5.666, 1.955, 16.176], [2.427, 1.955, 16.176], [5.683, 5.078, 17.189], [2.444, 5.078, 17.189], [0.795, 10.304, 17.187], [4.034, 10.304, 17.187], [0.806, 2.994, 18.144], [4.045, 2.994, 18.144], [2.434, 8.22, 18.143], [5.672, 8.22, 18.143], [2.419, 0.889, 19.115], [5.658, 0.889, 19.115], [4.057, 6.115, 19.115], [0.818, 6.115, 19.115], [4.047, 9.244, 20.107], [0.808, 9.244, 20.107], [5.665, 4.018, 20.108], [2.426, 4.018, 20.108], [5.669, 7.172, 21.086], [2.43, 7.172, 21.086], [0.802, 1.945, 21.086], [4.041, 1.945, 21.086]]}, "structure_relaxed_in_r2scan": {"lattice_angstrom": [[6.478, 0.0, 0.0], [0.0, 10.451, 0.0], [0.001, 4.42, 37.937]], "species": ["Mo", "Mo", "Mo", "Mo", "Mo", "Mo", "Mo", "Mo", "Mo", "Mo", "Mo", "Mo", "Mo", "Mo", "Mo", "Mo", "Zn", "Zn", "Zn", "Zn", "O", "O", "O", "O", "O", "O", "O", "O", "Zn", "Zn", "Zn", "Zn", "Zn", "Zn", "Zn", "Zn", "O", "O", "O", "O", "O", "O", "O", "O", "Zn", "Zn", "Zn", "Zn", "O", "O", "O", "O", "Zn", "Zn", "Zn", "Zn", "Zn", "O", "Zn", "O", "Zn", "O", "Zn", "O", "Zn", "O", "Zn", "O", "Zn", "O", "Zn", "O", "Zn", "O", "Zn", "O", "Zn", "O", "Zn", "O", "Zn", "O", "Zn", "O", "Zn", "O", "Zn", "O", "Zn", "O", "Zn", "O", "Zn", "O", "Zn", "O", "Zn", "O", "Zn", "O", "Zn", "O", "Zn", "O", "Zn", "O", "Zn", "O", "Zn", "O", "Zn", "O", "Zn", "O", "Zn", "O", "Zn", "O", "Zn", "O", "Zn", "Zn", "Zn", "Zn", "O", "O", "O", "O", "Zn", "Zn", "Zn", "Zn", "O", "O", "O", "O", "O", "O", "O", "O", "Zn", "Zn", "Zn", "Zn", "Zn", "Zn", "Zn", "Zn", "O", "O", "O", "O", "O", "O", "O", "O", "Zn", "Zn", "Zn", "Zn", "Mo", "Mo", "Mo", "Mo", "Mo", "Mo", "Mo", "Mo", "Mo", "Mo", "Mo", "Mo", "Mo", "Mo", "Mo", "Mo", "Mo", "Mo", "Mo", "Mo", "Mo", "Mo", "Mo", "Mo", "Mo", "Mo", "Mo", "Mo", "Mo", "Mo", "Mo", "Mo", "Mo", "Mo", "Mo", "Mo"], "cartesian_positions_angstrom": [[2.442, 5.847, -15.968], [0.797, 0.621, -15.968], [4.036, 0.621, -15.968], [5.68, 5.847, -15.968], [2.396, 8.91, -15.0], [0.843, 3.684, -15.0], [5.635, 8.91, -15.0], [4.082, 3.684, -15.0], [2.448, 1.613, -13.999], [4.029, 6.838, -13.998], [5.687, 1.613, -13.999], [0.791, 6.838, -13.998], [3.992, 10.177, -13.256], [0.753, 10.177, -13.256], [5.725, 4.951, -13.255], [2.486, 4.951, -13.255], [0.933, 2.921, -12.21], [2.305, 8.147, -12.211], [4.172, 2.921, -12.21], [5.544, 8.147, -12.211], [5.57, 0.462, -12.061], [2.332, 0.462, -12.061], [4.146, 5.688, -12.061], [0.907, 5.688, -12.061], [1.807, 8.432, -10.305], [1.431, 3.206, -10.305], [5.046, 8.432, -10.305], [4.67, 3.206, -10.305], [4.973, 10.424, -10.206], [1.734, 10.424, -10.206], [1.504, 5.198, -10.206], [4.743, 5.198, -10.206], [0.175, 7.8, -9.358], [3.414, 7.8, -9.358], [6.303, 2.574, -9.358], [3.064, 2.574, -9.358], [0.123, 0.609, -9.304], [3.115, 5.835, -9.304], [3.362, 0.609, -9.304], [6.354, 5.835, -9.304], [3.183, 3.216, -7.491], [0.056, 8.442, -7.491], [6.421, 3.216, -7.491], [3.295, 8.442, -7.491], [0.038, 10.421, -7.437], [3.277, 10.421, -7.437], [3.2, 5.195, -7.437], [6.439, 5.195, -7.437], [1.582, 5.842, -6.528], [4.896, 0.616, -6.528], [1.657, 0.616, -6.528], [4.82, 5.842, -6.528], [4.805, 2.594, -6.544], [1.672, 7.82, -6.544], [1.566, 2.594, -6.544], [4.911, 7.82, -6.544], [4.86, -0.003, -4.656], [4.863, 8.468, -4.682], [4.857, 5.223, -4.656], [4.854, 3.243, -4.682], [1.621, -0.003, -4.656], [1.624, 8.468, -4.682], [1.618, 5.223, -4.656], [1.615, 3.243, -4.682], [3.239, 7.846, -3.74], [3.239, 5.866, -3.74], [3.239, 2.62, -3.74], [3.239, 0.64, -3.74], [6.478, 7.846, -3.74], [6.478, 5.866, -3.74], [6.478, 2.62, -3.74], [6.478, 0.64, -3.74], [6.478, 0.008, -1.87], [6.478, 8.479, -1.87], [6.478, 5.233, -1.87], [6.478, 3.253, -1.87], [3.239, 0.008, -1.87], [3.239, 8.479, -1.87], [3.239, 5.233, -1.87], [3.239, 3.253, -1.87], [4.858, 7.846, -0.935], [4.858, 5.866, -0.935], [4.858, 2.62, -0.935], [4.858, 0.64, -0.935], [1.619, 7.846, -0.935], [1.619, 5.866, -0.935], [1.619, 2.62, -0.935], [1.619, 0.64, -0.935], [1.619, 0.008, 0.935], [1.619, 8.479, 0.935], [1.619, 5.233, 0.935], [1.619, 3.253, 0.935], [4.858, 0.008, 0.935], [4.858, 8.479, 0.935], [4.858, 5.233, 0.935], [4.858, 3.253, 0.935], [6.478, 7.846, 1.87], [6.478, 5.866, 1.87], [6.478, 2.62, 1.87], [6.478, 0.64, 1.87], [3.239, 7.846, 1.87], [3.239, 5.866, 1.87], [3.239, 2.62, 1.87], [3.239, 0.64, 1.87], [3.239, 0.008, 3.74], [3.239, 8.479, 3.74], [3.239, 5.233, 3.74], [3.239, 3.253, 3.74], [6.478, 0.008, 3.74], [6.478, 8.479, 3.74], [6.478, 5.233, 3.74], [6.478, 3.253, 3.74], [1.621, 7.84, 4.665], [1.616, 5.86, 4.678], [1.618, 2.615, 4.665], [1.623, 0.634, 4.678], [4.86, 7.84, 4.665], [4.854, 5.86, 4.678], [4.856, 2.615, 4.665], [4.862, 0.634, 4.678], [1.66, 10.454, 6.556], [4.899, 10.454, 6.556], [4.82, 5.228, 6.556], [1.581, 5.228, 6.556], [4.81, 3.248, 6.526], [1.571, 3.248, 6.526], [1.67, 8.474, 6.525], [4.909, 8.474, 6.526], [3.19, 2.609, 7.448], [0.052, 7.835, 7.448], [3.29, 7.835, 7.448], [6.428, 2.609, 7.448], [3.282, 0.63, 7.497], [6.436, 5.856, 7.497], [0.043, 0.63, 7.497], [3.198, 5.856, 7.497], [3.075, 3.254, 9.302], [3.406, 8.479, 9.302], [0.168, 8.479, 9.302], [6.314, 3.254, 9.302], [3.371, 10.453, 9.381], [0.132, 10.453, 9.381], [3.11, 5.228, 9.381], [6.349, 5.228, 9.381], [1.785, 7.826, 10.217], [4.696, 2.6, 10.217], [5.024, 7.826, 10.217], [1.458, 2.6, 10.217], [5.0, 0.654, 10.326], [1.761, 0.654, 10.326], [1.482, 5.88, 10.326], [4.721, 5.88, 10.326], [0.954, 3.39, 11.975], [4.193, 3.39, 11.975], [5.528, 8.615, 11.975], [2.289, 8.615, 11.975], [5.47, 0.2, 12.249], [2.231, 0.2, 12.249], [1.013, 5.426, 12.249], [4.252, 5.426, 12.249], [0.722, 8.251, 13.294], [3.961, 8.251, 13.294], [5.763, 3.026, 13.293], [2.524, 3.026, 13.293], [2.528, 6.212, 14.318], [5.766, 6.213, 14.318], [0.717, 0.987, 14.319], [3.956, 0.987, 14.319], [5.613, 9.322, 15.185], [2.374, 9.322, 15.185], [4.108, 4.096, 15.185], [0.87, 4.096, 15.185], [0.818, 7.201, 16.176], [4.057, 7.201, 16.176], [5.666, 1.975, 16.176], [2.427, 1.975, 16.176], [5.69, 5.1, 17.162], [2.452, 5.1, 17.162], [0.791, 10.325, 17.162], [4.03, 10.325, 17.162], [0.814, 3.01, 18.094], [4.053, 3.01, 18.094], [2.429, 8.236, 18.094], [5.668, 8.236, 18.094], [2.42, 0.894, 19.084], [5.658, 0.894, 19.084], [4.062, 6.12, 19.084], [0.824, 6.12, 19.084], [4.05, 9.222, 20.058], [0.811, 9.222, 20.058], [5.67, 3.996, 20.058], [2.431, 3.996, 20.058], [5.672, 7.129, 21.014], [2.433, 7.129, 21.014], [0.81, 1.903, 21.014], [4.049, 1.903, 21.014]]}}, {"contact_face": "(110)", "contact_strains_percent": [2.5, -5.9], "area_angstrom2": 67.7, "formula": "Mo60O66Zn64", "electron_barrier_eV": -0.08, "hole_barrier_eV": 2.58, "interface_energy_J_per_m2": 1.46, "rough_electron_barriers_at_the_semiconductors_upper_and_lower_faces_from_the_field_in_its_middle_eV": [-0.24, 0.08], "k_mesh": [6, 2, 1], "largest_force_eV_per_angstrom": 0.108, "relaxation_settled": true, "thickest_mixed_layer_angstrom": 0.0, "contact_atoms": 60, "contact_atoms_over_3.6_angstrom_from_the_semiconductors": 37, "structure_from_the_learned_potential": {"lattice_angstrom": [[0.0, 5.226, 0.0], [-12.955, 0.0, 0.0], [-6.198, -1.685, 36.264]], "species": ["Mo", "Mo", "Mo", "Mo", "Mo", "Mo", "Mo", "Mo", "Mo", "Mo", "Mo", "Mo", "Mo", "Mo", "Mo", "Mo", "Mo", "Mo", "Mo", "Mo", "O", "O", "O", "O", "O", "Zn", "Zn", "Zn", "Zn", "Zn", "Zn", "Zn", "O", "O", "Zn", "O", "O", "O", "O", "Zn", "O", "O", "Zn", "Zn", "Zn", "Zn", "O", "Zn", "Zn", "Zn", "O", "O", "O", "O", "O", "O", "O", "Zn", "Zn", "Zn", "Zn", "Zn", "O", "Zn", "O", "Zn", "O", "Zn", "O", "Zn", "O", "Zn", "O", "Zn", "O", "Zn", "O", "Zn", "O", "Zn", "O", "Zn", "O", "Zn", "O", "Zn", "O", "Zn", "O", "Zn", "O", "Zn", "O", "Zn", "O", "Zn", "O", "Zn", "O", "Zn", "O", "Zn", "O", "Zn", "O", "Zn", "O", "Zn", "O", "Zn", "O", "Zn", "O", "Zn", "O", "Zn", "O", "Zn", "O", "Zn", "O", "Zn", "O", "Zn", "O", "Zn", "Zn", "Zn", "Zn", "O", "O", "O", "O", "O", "O", "O", "O", "Zn", "Zn", "Zn", "Zn", "Zn", "Zn", "Zn", "Zn", "O", "O", "O", "O", "O", "Mo", "Mo", "Mo", "Mo", "Mo", "Mo", "Mo", "Mo", "Mo", "Mo", "Mo", "Mo", "Mo", "Mo", "Mo", "Mo", "Mo", "Mo", "Mo", "Mo", "Mo", "Mo", "Mo", "Mo", "Mo", "Mo", "Mo", "Mo", "Mo", "Mo", "Mo", "Mo", "Mo", "Mo", "Mo", "Mo", "Mo", "Mo", "Mo", "Mo"], "cartesian_positions_angstrom": [[-1.797, 1.637, -16.163], [-1.8, 4.324, -16.159], [-6.983, 2.219, -16.157], [-12.159, 2.704, -16.15], [-9.567, 3.808, -16.141], [-12.158, 0.11, -16.128], [-6.973, 4.85, -16.128], [-4.395, 0.617, -16.106], [-4.419, 3.259, -16.11], [-9.56, 1.177, -16.112], [-3.09, 2.512, -14.103], [-0.533, 3.428, -14.066], [-8.368, 3.133, -13.962], [-5.79, 4.027, -13.922], [-10.87, 1.864, -13.915], [-10.991, 4.449, -13.815], [-8.239, 0.476, -13.823], [-5.725, 1.411, -13.802], [-3.086, 5.056, -13.675], [-0.523, 0.783, -13.663], [-9.254, 1.816, -12.651], [-9.226, 4.432, -12.598], [-4.798, 5.192, -12.43], [-11.755, 0.633, -12.346], [-1.845, 0.435, -12.076], [-4.461, 2.79, -11.889], [-12.166, 2.866, -11.88], [-1.827, 2.57, -11.848], [-7.197, 2.277, -11.787], [-8.154, 5.054, -10.45], [-11.371, 5.237, -10.409], [-4.876, 5.21, -10.353], [-7.983, 3.121, -10.244], [-11.397, 3.229, -10.191], [-1.642, 5.14, -10.181], [-4.811, 3.229, -10.067], [-1.624, 3.164, -10.04], [-9.716, 0.551, -9.524], [-6.537, 0.549, -9.474], [-9.696, 2.535, -9.455], [-12.947, 0.57, -9.355], [-3.298, 0.565, -9.338], [-6.429, 2.519, -9.181], [-12.939, 2.524, -9.151], [-3.239, 2.516, -9.126], [-9.718, 5.186, -7.572], [-9.707, 3.199, -7.585], [-6.505, 5.198, -7.507], [-12.937, 5.195, -7.435], [-3.263, 5.188, -7.421], [-6.486, 3.225, -7.407], [-12.936, 3.225, -7.369], [-3.24, 3.222, -7.34], [-8.126, 0.607, -6.602], [-11.292, 0.61, -6.582], [-4.903, 0.612, -6.564], [-1.619, 0.608, -6.555], [-8.145, 2.591, -6.531], [-11.266, 2.592, -6.522], [-1.602, 2.582, -6.456], [-4.881, 2.585, -6.457], [-4.863, 0.01, -4.655], [-4.86, 3.262, -4.642], [-1.619, 0.007, -4.65], [-1.618, 3.26, -4.639], [-11.33, 0.007, -4.671], [-11.328, 3.249, -4.684], [-8.1, 0.01, -4.683], [-8.102, 3.249, -4.693], [-6.478, 2.62, -3.74], [-6.478, 0.64, -3.74], [-3.239, 2.62, -3.74], [-3.239, 0.64, -3.74], [0.0, 2.62, -3.74], [0.0, 0.64, -3.74], [-9.716, 2.62, -3.74], [-9.716, 0.64, -3.74], [-3.239, 0.008, -1.87], [-3.239, 3.253, -1.87], [0.0, 0.008, -1.87], [0.0, 3.253, -1.87], [-9.716, 0.008, -1.87], [-9.716, 3.253, -1.87], [-6.478, 0.008, -1.87], [-6.478, 3.253, -1.87], [-4.858, 2.62, -0.935], [-4.858, 0.64, -0.935], [-1.619, 2.62, -0.935], [-1.619, 0.64, -0.935], [-11.336, 2.62, -0.935], [-11.336, 0.64, -0.935], [-8.097, 2.62, -0.935], [-8.097, 0.64, -0.935], [-1.619, 0.008, 0.935], [-1.619, 3.253, 0.935], [-11.336, 0.008, 0.935], [-11.336, 3.253, 0.935], [-8.097, 0.008, 0.935], [-8.097, 3.253, 0.935], [-4.858, 0.008, 0.935], [-4.858, 3.253, 0.935], [-3.239, 2.62, 1.87], [-3.239, 0.64, 1.87], [0.0, 2.62, 1.87], [0.0, 0.64, 1.87], [-9.716, 2.62, 1.87], [-9.716, 0.64, 1.87], [-6.478, 2.62, 1.87], [-6.478, 0.64, 1.87], [0.0, 0.008, 3.74], [0.0, 3.253, 3.74], [-9.716, 0.008, 3.74], [-9.716, 3.253, 3.74], [-6.478, 0.008, 3.74], [-6.478, 3.253, 3.74], [-3.239, 0.008, 3.74], [-3.239, 3.253, 3.74], [-1.624, 2.62, 4.703], [-1.615, 0.627, 4.734], [-11.341, 2.638, 4.675], [-11.335, 0.665, 4.624], [-8.097, 2.634, 4.673], [-8.098, 0.666, 4.604], [-4.855, 2.637, 4.666], [-4.856, 0.668, 4.609], [-8.105, 5.17, 6.38], [-4.844, 5.185, 6.384], [-11.3, 5.185, 6.4], [-1.603, 5.214, 6.605], [-4.857, 3.233, 6.594], [-8.102, 3.214, 6.624], [-1.625, 3.229, 6.663], [-11.38, 3.213, 6.637], [-6.481, 0.606, 7.249], [-9.689, 0.681, 7.264], [-3.285, 0.692, 7.369], [-12.863, 0.577, 7.43], [-6.456, 2.572, 7.521], [-0.058, 2.511, 7.571], [-9.745, 2.652, 7.571], [-3.246, 2.694, 7.621], [-12.09, 4.994, 9.006], [-6.775, 5.17, 9.017], [-4.053, 0.292, 9.045], [-9.361, 0.204, 9.082], [-3.634, 3.394, 9.55], [-6.364, 2.444, 9.574], [-9.697, 2.652, 9.634], [-1.148, 1.952, 9.806], [-1.16, 4.564, 9.86], [-5.34, 3.66, 10.921], [-8.003, 2.598, 10.935], [-2.915, 1.961, 10.993], [-10.61, 4.129, 11.021], [-0.168, 3.218, 11.042], [-5.505, 1.02, 11.094], [-10.665, 1.524, 11.132], [-2.794, 4.638, 11.122], [-0.291, 0.654, 11.177], [-7.997, 5.156, 11.274], [-4.115, 2.877, 13.277], [-9.318, 0.788, 13.313], [-1.5, 3.938, 13.316], [-4.108, 0.266, 13.309], [-11.869, 2.374, 13.345], [-1.513, 1.35, 13.336], [-6.688, 4.418, 13.343], [-6.703, 1.847, 13.335], [-9.302, 3.372, 13.35], [-11.883, 4.97, 13.371], [-0.228, 0.535, 15.597], [-10.596, 1.571, 15.604], [-0.231, 3.149, 15.618], [-10.586, 4.191, 15.589], [-7.992, 5.225, 15.598], [-5.402, 1.056, 15.574], [-8.003, 2.606, 15.594], [-5.399, 3.663, 15.589], [-2.819, 4.721, 15.587], [-2.817, 2.111, 15.589], [-11.886, 4.979, 17.886], [-9.297, 0.78, 17.868], [-11.892, 2.366, 17.864], [-9.307, 3.387, 17.872], [-6.698, 4.447, 17.853], [-4.106, 0.273, 17.844], [-6.705, 1.83, 17.867], [-4.117, 2.887, 17.858], [-1.528, 3.933, 17.855], [-1.528, 1.319, 17.871]]}, "structure_relaxed_in_r2scan": {"lattice_angstrom": [[0.0, 5.226, 0.0], [-12.955, 0.0, 0.0], [-6.198, -1.672, 36.278]], "species": ["Mo", "Mo", "Mo", "Mo", "Mo", "Mo", "Mo", "Mo", "Mo", "Mo", "Mo", "Mo", "Mo", "Mo", "Mo", "Mo", "Mo", "Mo", "Mo", "Mo", "O", "O", "O", "O", "O", "Zn", "Zn", "Zn", "Zn", "Zn", "Zn", "Zn", "O", "O", "Zn", "O", "O", "O", "O", "Zn", "O", "O", "Zn", "Zn", "Zn", "Zn", "O", "Zn", "Zn", "Zn", "O", "O", "O", "O", "O", "O", "O", "Zn", "Zn", "Zn", "Zn", "Zn", "O", "Zn", "O", "Zn", "O", "Zn", "O", "Zn", "O", "Zn", "O", "Zn", "O", "Zn", "O", "Zn", "O", "Zn", "O", "Zn", "O", "Zn", "O", "Zn", "O", "Zn", "O", "Zn", "O", "Zn", "O", "Zn", "O", "Zn", "O", "Zn", "O", "Zn", "O", "Zn", "O", "Zn", "O", "Zn", "O", "Zn", "O", "Zn", "O", "Zn", "O", "Zn", "O", "Zn", "O", "Zn", "O", "Zn", "O", "Zn", "O", "Zn", "O", "Zn", "Zn", "Zn", "Zn", "O", "O", "O", "O", "O", "O", "O", "O", "Zn", "Zn", "Zn", "Zn", "Zn", "Zn", "Zn", "Zn", "O", "O", "O", "O", "O", "Mo", "Mo", "Mo", "Mo", "Mo", "Mo", "Mo", "Mo", "Mo", "Mo", "Mo", "Mo", "Mo", "Mo", "Mo", "Mo", "Mo", "Mo", "Mo", "Mo", "Mo", "Mo", "Mo", "Mo", "Mo", "Mo", "Mo", "Mo", "Mo", "Mo", "Mo", "Mo", "Mo", "Mo", "Mo", "Mo", "Mo", "Mo", "Mo", "Mo"], "cartesian_positions_angstrom": [[-1.817, 1.612, -16.172], [-1.812, 4.288, -16.19], [-6.992, 2.189, -16.185], [-12.188, 2.675, -16.182], [-9.594, 3.744, -16.172], [-12.168, 0.074, -16.144], [-6.981, 4.822, -16.152], [-4.41, 0.615, -16.132], [-4.426, 3.242, -16.129], [-9.599, 1.119, -16.139], [-3.139, 2.523, -14.079], [-0.529, 3.352, -14.07], [-8.372, 3.119, -13.988], [-5.791, 3.993, -13.921], [-10.893, 1.858, -13.927], [-10.996, 4.434, -13.835], [-8.268, 0.488, -13.836], [-5.789, 1.377, -13.788], [-3.119, 5.012, -13.706], [-0.559, 0.793, -13.695], [-9.292, 1.842, -12.671], [-9.288, 4.429, -12.653], [-4.801, 5.17, -12.42], [-11.745, 0.628, -12.381], [-1.841, 0.37, -12.127], [-4.455, 2.746, -11.854], [-12.198, 2.881, -11.872], [-1.852, 2.637, -11.847], [-7.192, 2.32, -11.786], [-8.091, 5.148, -10.487], [-11.344, 5.272, -10.44], [-4.864, 5.226, -10.342], [-7.969, 3.205, -10.25], [-11.391, 3.274, -10.198], [-1.631, 5.18, -10.215], [-4.823, 3.265, -10.044], [-1.62, 3.212, -10.011], [-9.691, 0.595, -9.536], [-6.501, 0.596, -9.428], [-9.679, 2.586, -9.491], [-12.93, 0.607, -9.375], [-3.278, 0.6, -9.337], [-6.442, 2.564, -9.173], [-12.929, 2.566, -9.161], [-3.239, 2.556, -9.13], [-9.708, 5.211, -7.606], [-9.702, 3.223, -7.589], [-6.494, 5.218, -7.506], [-12.927, 5.217, -7.47], [-3.252, 5.208, -7.44], [-6.485, 3.248, -7.379], [-12.928, 3.249, -7.36], [-3.238, 3.244, -7.323], [-8.125, 0.621, -6.595], [-11.285, 0.624, -6.588], [-4.886, 0.626, -6.551], [-1.606, 0.624, -6.556], [-8.149, 2.605, -6.536], [-11.258, 2.608, -6.534], [-1.594, 2.599, -6.464], [-4.877, 2.599, -6.459], [-4.862, 0.011, -4.663], [-4.86, 3.265, -4.629], [-1.618, 0.01, -4.665], [-1.617, 3.263, -4.631], [-11.33, 0.012, -4.69], [-11.327, 3.253, -4.679], [-8.101, 0.013, -4.695], [-8.103, 3.253, -4.682], [-6.478, 2.62, -3.74], [-6.478, 0.64, -3.74], [-3.239, 2.62, -3.74], [-3.239, 0.64, -3.74], [0.0, 2.62, -3.74], [0.0, 0.64, -3.74], [-9.716, 2.62, -3.74], [-9.716, 0.64, -3.74], [-3.239, 0.008, -1.87], [-3.239, 3.253, -1.87], [0.0, 0.008, -1.87], [0.0, 3.253, -1.87], [-9.716, 0.008, -1.87], [-9.716, 3.253, -1.87], [-6.478, 0.008, -1.87], [-6.478, 3.253, -1.87], [-4.858, 2.62, -0.935], [-4.858, 0.64, -0.935], [-1.619, 2.62, -0.935], [-1.619, 0.64, -0.935], [-11.336, 2.62, -0.935], [-11.336, 0.64, -0.935], [-8.097, 2.62, -0.935], [-8.097, 0.64, -0.935], [-1.619, 0.008, 0.935], [-1.619, 3.253, 0.935], [-11.336, 0.008, 0.935], [-11.336, 3.253, 0.935], [-8.097, 0.008, 0.935], [-8.097, 3.253, 0.935], [-4.858, 0.008, 0.935], [-4.858, 3.253, 0.935], [-3.239, 2.62, 1.87], [-3.239, 0.64, 1.87], [0.0, 2.62, 1.87], [0.0, 0.64, 1.87], [-9.716, 2.62, 1.87], [-9.716, 0.64, 1.87], [-6.478, 2.62, 1.87], [-6.478, 0.64, 1.87], [0.0, 0.008, 3.74], [0.0, 3.253, 3.74], [-9.716, 0.008, 3.74], [-9.716, 3.253, 3.74], [-6.478, 0.008, 3.74], [-6.478, 3.253, 3.74], [-3.239, 0.008, 3.74], [-3.239, 3.253, 3.74], [-1.619, 2.627, 4.731], [-1.615, 0.635, 4.728], [-11.342, 2.641, 4.692], [-11.336, 0.672, 4.604], [-8.098, 2.634, 4.692], [-8.097, 0.668, 4.593], [-4.853, 2.64, 4.684], [-4.855, 0.676, 4.59], [-8.103, 5.189, 6.388], [-4.826, 5.204, 6.377], [-11.315, 5.21, 6.396], [-1.585, 5.244, 6.627], [-4.845, 3.252, 6.602], [-8.091, 3.229, 6.633], [-1.608, 3.253, 6.678], [-11.364, 3.242, 6.621], [-6.463, 0.632, 7.214], [-9.698, 0.693, 7.252], [-3.282, 0.718, 7.369], [-12.854, 0.639, 7.436], [-6.452, 2.582, 7.522], [-0.024, 2.581, 7.648], [-9.741, 2.65, 7.559], [-3.233, 2.71, 7.635], [-12.084, 5.018, 8.997], [-6.791, 5.218, 9.002], [-4.063, 0.305, 9.042], [-9.354, 0.158, 9.062], [-3.65, 3.386, 9.585], [-6.385, 2.49, 9.573], [-9.691, 2.65, 9.619], [-1.19, 1.958, 9.818], [-1.203, 4.585, 9.871], [-5.377, 3.652, 10.966], [-8.039, 2.563, 10.962], [-2.9, 1.94, 10.997], [-10.678, 4.093, 11.004], [-0.216, 3.228, 11.057], [-5.5, 1.001, 11.092], [-10.666, 1.487, 11.12], [-2.821, 4.627, 11.127], [-0.289, 0.641, 11.182], [-8.026, 5.174, 11.258], [-4.124, 2.848, 13.286], [-9.33, 0.766, 13.33], [-1.542, 3.894, 13.33], [-4.138, 0.236, 13.331], [-11.878, 2.357, 13.35], [-1.542, 1.295, 13.359], [-6.707, 4.406, 13.352], [-6.718, 1.824, 13.357], [-9.322, 3.367, 13.345], [-11.895, 4.954, 13.386], [-0.229, 0.513, 15.606], [-10.598, 1.561, 15.612], [-0.233, 3.129, 15.635], [-10.586, 4.179, 15.603], [-8.012, 5.198, 15.616], [-5.412, 1.036, 15.577], [-8.014, 2.581, 15.589], [-5.417, 3.644, 15.595], [-2.832, 4.69, 15.604], [-2.83, 2.081, 15.596], [-11.883, 4.98, 17.878], [-9.307, 0.764, 17.854], [-11.891, 2.36, 17.853], [-9.316, 3.366, 17.88], [-6.714, 4.426, 17.842], [-4.122, 0.241, 17.857], [-6.718, 1.806, 17.855], [-4.132, 2.852, 17.843], [-1.53, 3.908, 17.849], [-1.535, 1.298, 17.864]]}}, {"contact_face": "(110)", "contact_strains_percent": [2.2, -5.6], "area_angstrom2": 67.7, "formula": "Mo60O73Zn72", "electron_barrier_eV": -0.07, "hole_barrier_eV": 2.57, "interface_energy_J_per_m2": 1.73, "rough_electron_barriers_at_the_semiconductors_upper_and_lower_faces_from_the_field_in_its_middle_eV": [0.06, -0.2], "k_mesh": [4, 2, 1], "largest_force_eV_per_angstrom": 0.063, "relaxation_settled": true, "thickest_mixed_layer_angstrom": 0.0, "contact_atoms": 60, "contact_atoms_over_3.6_angstrom_from_the_semiconductors": 40, "structure_from_the_learned_potential": {"lattice_angstrom": [[3.239, 5.226, 0.0], [-9.716, 5.226, 0.0], [2.011, 1.765, 38.907]], "species": ["Mo", "Mo", "Mo", "Mo", "Mo", "Mo", "Mo", "Mo", "Mo", "Mo", "Mo", "Mo", "Mo", "Mo", "Mo", "Mo", "Mo", "Mo", "Mo", "Mo", "O", "O", "O", "O", "O", "Zn", "Zn", "Zn", "Zn", "Zn", "Zn", "Zn", "Zn", "O", "O", "O", "O", "O", "O", "O", "O", "Zn", "Zn", "Zn", "Zn", "Zn", "Zn", "Zn", "Zn", "O", "O", "O", "O", "O", "O", "O", "O", "Zn", "Zn", "Zn", "Zn", "Zn", "O", "Zn", "O", "Zn", "O", "Zn", "O", "Zn", "O", "Zn", "O", "Zn", "O", "Zn", "O", "Zn", "O", "Zn", "O", "Zn", "O", "Zn", "O", "Zn", "O", "Zn", "O", "Zn", "O", "Zn", "O", "Zn", "O", "Zn", "O", "Zn", "O", "Zn", "O", "Zn", "O", "Zn", "O", "Zn", "O", "Zn", "O", "Zn", "O", "Zn", "O", "Zn", "O", "Zn", "O", "Zn", "O", "Zn", "O", "Zn", "O", "Zn", "O", "Zn", "Zn", "Zn", "Zn", "O", "O", "O", "O", "O", "O", "O", "O", "Zn", "Zn", "Zn", "Zn", "Zn", "Zn", "Zn", "Zn", "O", "O", "O", "O", "O", "O", "O", "O", "Zn", "Zn", "Zn", "Zn", "Zn", "Zn", "Zn", "Zn", "O", "O", "O", "O", "Mo", "Mo", "Mo", "Mo", "Mo", "Mo", "Mo", "Mo", "Mo", "Mo", "Mo", "Mo", "Mo", "Mo", "Mo", "Mo", "Mo", "Mo", "Mo", "Mo", "Mo", "Mo", "Mo", "Mo", "Mo", "Mo", "Mo", "Mo", "Mo", "Mo", "Mo", "Mo", "Mo", "Mo", "Mo", "Mo", "Mo", "Mo", "Mo", "Mo"], "cartesian_positions_angstrom": [[-3.114, 2.279, -16.101], [-0.532, 2.288, -16.086], [-2.464, 7.501, -16.083], [-7.658, 7.502, -16.074], [-4.11, 4.935, -16.07], [-6.053, 10.149, -16.065], [-5.057, 7.496, -16.063], [1.066, 4.927, -16.059], [-6.702, 4.927, -16.056], [-1.522, 4.935, -16.017], [-4.734, 3.568, -13.929], [-2.225, 3.543, -13.87], [-4.102, 8.759, -13.872], [-6.719, 8.722, -13.868], [0.387, 3.501, -13.84], [-1.414, 0.901, -13.814], [-8.542, 6.122, -13.767], [-0.74, 6.209, -13.729], [-5.955, 6.139, -13.706], [-3.346, 6.191, -13.693], [3.074, 5.108, -12.534], [0.547, 5.182, -12.482], [-2.028, 5.149, -12.435], [-4.671, 5.102, -12.431], [-7.316, 5.107, -12.424], [-0.991, 2.52, -11.782], [-2.373, 7.728, -11.78], [-7.904, 7.734, -11.773], [-5.171, 7.721, -11.764], [1.598, 5.163, -10.473], [-8.063, 5.155, -10.421], [-1.634, 5.121, -10.398], [-4.855, 5.104, -10.386], [-4.931, 3.133, -10.134], [-1.574, 3.155, -10.1], [-4.868, 8.434, -10.036], [1.652, 3.224, -10.027], [0.007, 0.555, -9.499], [-0.015, 5.764, -9.484], [-3.251, 5.745, -9.439], [-6.454, 5.778, -9.433], [-3.255, 2.501, -9.315], [0.037, 2.498, -9.148], [-3.274, 7.695, -9.133], [-6.469, 7.729, -9.126], [-6.481, 10.421, -7.527], [0.001, 5.203, -7.531], [-6.478, 5.183, -7.487], [-3.24, 5.155, -7.49], [-3.248, 3.183, -7.486], [-0.001, 3.23, -7.386], [-3.238, 8.441, -7.377], [-6.474, 8.456, -7.358], [-8.104, 5.838, -6.594], [1.618, 5.836, -6.604], [-1.621, 5.817, -6.593], [-4.853, 5.823, -6.58], [-1.642, 2.588, -6.501], [-1.599, 7.794, -6.491], [-8.104, 7.814, -6.458], [-4.855, 7.798, -6.451], [-1.617, 5.232, -4.669], [-1.624, 3.252, -4.674], [1.619, 5.247, -4.679], [1.619, 3.268, -4.646], [-4.858, 5.227, -4.66], [-4.854, 3.249, -4.672], [-8.1, 5.242, -4.671], [-4.856, 8.491, -4.645], [-3.239, 2.62, -3.74], [0.0, 5.866, -3.74], [0.0, 2.62, -3.74], [0.0, 0.64, -3.74], [-3.239, 7.846, -3.74], [-3.239, 5.866, -3.74], [-6.478, 7.846, -3.74], [-6.478, 5.866, -3.74], [0.0, 5.233, -1.87], [0.0, 3.253, -1.87], [0.0, 0.008, -1.87], [-6.478, 8.479, -1.87], [-3.239, 5.233, -1.87], [-3.239, 3.253, -1.87], [-6.478, 5.233, -1.87], [-3.239, 8.479, -1.87], [-1.619, 2.62, -0.935], [1.619, 5.866, -0.935], [1.619, 2.62, -0.935], [-8.097, 5.866, -0.935], [-4.858, 2.62, -0.935], [-1.619, 5.866, -0.935], [-4.858, 7.846, -0.935], [-4.858, 5.866, -0.935], [1.619, 5.233, 0.935], [1.619, 3.253, 0.935], [-8.097, 5.233, 0.935], [-4.858, 8.479, 0.935], [-1.619, 5.233, 0.935], [-1.619, 3.253, 0.935], [-4.858, 5.233, 0.935], [-4.858, 3.253, 0.935], [0.0, 2.62, 1.87], [0.0, 0.64, 1.87], [-6.478, 7.846, 1.87], [-6.478, 5.866, 1.87], [-3.239, 2.62, 1.87], [0.0, 5.866, 1.87], [-3.239, 7.846, 1.87], [-3.239, 5.866, 1.87], [0.0, 0.008, 3.74], [-6.478, 8.479, 3.74], [-6.478, 5.233, 3.74], [-3.239, 8.479, 3.74], [0.0, 5.233, 3.74], [0.0, 3.253, 3.74], [-3.239, 5.233, 3.74], [-3.239, 3.253, 3.74], [1.62, 2.638, 4.677], [-8.097, 5.885, 4.632], [-4.858, 7.854, 4.674], [-4.857, 5.877, 4.639], [-1.619, 2.625, 4.675], [1.612, 5.869, 4.67], [-4.859, 2.618, 4.674], [-1.614, 5.864, 4.674], [-8.102, 5.203, 6.444], [-4.846, 5.189, 6.451], [-1.587, 5.205, 6.508], [1.577, 5.224, 6.509], [1.63, 3.244, 6.583], [-1.627, 3.225, 6.586], [-4.846, 8.456, 6.588], [-4.85, 3.214, 6.592], [0.0, 0.652, 7.342], [-6.474, 5.841, 7.339], [-3.237, 5.848, 7.369], [-0.01, 5.815, 7.525], [-6.469, 7.805, 7.5], [0.007, 2.626, 7.507], [-3.235, 2.562, 7.516], [-3.234, 7.814, 7.53], [-6.448, 10.342, 9.086], [-6.461, 5.134, 9.123], [-3.276, 5.138, 9.142], [-0.032, 5.175, 9.408], [0.004, 3.201, 9.439], [-6.473, 8.402, 9.444], [-3.217, 3.185, 9.456], [-3.203, 8.418, 9.474], [-4.88, 5.92, 9.99], [-8.082, 5.822, 9.996], [1.706, 5.79, 10.084], [-1.725, 5.848, 10.149], [-8.113, 7.757, 10.352], [-1.588, 2.53, 10.359], [-1.573, 7.816, 10.451], [-4.85, 7.863, 10.529], [2.401, 5.076, 11.699], [-7.914, 5.011, 11.712], [-2.629, 5.376, 11.754], [-5.316, 5.403, 11.783], [-1.402, 2.433, 12.373], [1.334, 2.405, 12.416], [-4.154, 2.398, 12.424], [0.237, 4.962, 12.46], [0.454, 6.667, 13.666], [-3.832, 4.117, 13.697], [-1.279, 4.134, 13.701], [-0.129, 1.513, 13.728], [-6.402, 4.191, 13.812], [-5.727, 9.306, 13.825], [-7.21, 6.691, 13.841], [1.409, 4.001, 13.84], [-4.665, 6.803, 13.875], [-2.169, 6.842, 13.918], [-1.948, 2.736, 15.975], [-0.326, 5.354, 16.003], [-8.101, 5.372, 16.029], [0.636, 2.742, 16.017], [-5.478, 5.348, 16.036], [2.264, 5.368, 16.027], [-4.529, 2.742, 16.041], [-2.913, 5.339, 16.044], [-6.484, 7.974, 16.078], [-3.907, 7.99, 16.086], [-6.308, 4.064, 18.324], [0.49, 6.667, 18.281], [-3.712, 4.054, 18.308], [-4.687, 6.671, 18.326], [-5.668, 9.298, 18.33], [-0.159, 1.442, 18.291], [-1.123, 4.047, 18.29], [-2.095, 6.658, 18.302], [-7.28, 6.673, 18.31], [1.458, 4.067, 18.304], [-5.503, 5.358, 20.593], [-1.931, 2.743, 20.558], [-2.911, 5.358, 20.58], [-3.877, 7.972, 20.568], [-8.097, 5.36, 20.592], [0.657, 2.743, 20.562], [-0.323, 5.363, 20.573], [-4.518, 2.741, 20.568], [-6.47, 7.973, 20.569], [2.258, 5.367, 20.585]]}, "structure_relaxed_in_r2scan": {"lattice_angstrom": [[3.239, 5.226, 0.0], [-9.716, 5.226, 0.0], [1.934, 1.695, 38.9]], "species": ["Mo", "Mo", "Mo", "Mo", "Mo", "Mo", "Mo", "Mo", "Mo", "Mo", "Mo", "Mo", "Mo", "Mo", "Mo", "Mo", "Mo", "Mo", "Mo", "Mo", "O", "O", "O", "O", "O", "Zn", "Zn", "Zn", "Zn", "Zn", "Zn", "Zn", "Zn", "O", "O", "O", "O", "O", "O", "O", "O", "Zn", "Zn", "Zn", "Zn", "Zn", "Zn", "Zn", "Zn", "O", "O", "O", "O", "O", "O", "O", "O", "Zn", "Zn", "Zn", "Zn", "Zn", "O", "Zn", "O", "Zn", "O", "Zn", "O", "Zn", "O", "Zn", "O", "Zn", "O", "Zn", "O", "Zn", "O", "Zn", "O", "Zn", "O", "Zn", "O", "Zn", "O", "Zn", "O", "Zn", "O", "Zn", "O", "Zn", "O", "Zn", "O", "Zn", "O", "Zn", "O", "Zn", "O", "Zn", "O", "Zn", "O", "Zn", "O", "Zn", "O", "Zn", "O", "Zn", "O", "Zn", "O", "Zn", "O", "Zn", "O", "Zn", "O", "Zn", "O", "Zn", "Zn", "Zn", "Zn", "O", "O", "O", "O", "O", "O", "O", "O", "Zn", "Zn", "Zn", "Zn", "Zn", "Zn", "Zn", "Zn", "O", "O", "O", "O", "O", "O", "O", "O", "Zn", "Zn", "Zn", "Zn", "Zn", "Zn", "Zn", "Zn", "O", "O", "O", "O", "Mo", "Mo", "Mo", "Mo", "Mo", "Mo", "Mo", "Mo", "Mo", "Mo", "Mo", "Mo", "Mo", "Mo", "Mo", "Mo", "Mo", "Mo", "Mo", "Mo", "Mo", "Mo", "Mo", "Mo", "Mo", "Mo", "Mo", "Mo", "Mo", "Mo", "Mo", "Mo", "Mo", "Mo", "Mo", "Mo", "Mo", "Mo", "Mo", "Mo"], "cartesian_positions_angstrom": [[-3.055, 2.335, -16.122], [-0.471, 2.342, -16.101], [-2.403, 7.568, -16.099], [-7.59, 7.564, -16.091], [-4.039, 4.99, -16.045], [-5.979, 10.189, -16.048], [-4.995, 7.562, -16.081], [1.135, 4.959, -16.033], [-6.629, 4.981, -16.054], [-1.451, 4.968, -16.017], [-4.687, 3.567, -13.887], [-2.18, 3.557, -13.845], [-4.053, 8.759, -13.834], [-6.687, 8.743, -13.825], [0.419, 3.526, -13.788], [-1.406, 0.929, -13.806], [-8.531, 6.131, -13.802], [-0.737, 6.25, -13.712], [-5.95, 6.149, -13.737], [-3.342, 6.191, -13.71], [3.1, 5.194, -12.51], [0.558, 5.276, -12.407], [-2.039, 5.198, -12.409], [-4.666, 5.184, -12.399], [-7.301, 5.2, -12.406], [-0.986, 2.617, -11.761], [-2.396, 7.784, -11.782], [-7.929, 7.802, -11.763], [-5.195, 7.789, -11.767], [1.565, 5.193, -10.524], [-8.083, 5.168, -10.456], [-1.652, 5.138, -10.407], [-4.87, 5.108, -10.393], [-4.961, 3.153, -10.103], [-1.589, 3.183, -10.056], [-4.888, 8.462, -10.011], [1.637, 3.265, -9.995], [-0.014, 0.576, -9.511], [-0.039, 5.781, -9.466], [-3.27, 5.764, -9.432], [-6.473, 5.799, -9.436], [-3.277, 2.515, -9.332], [0.029, 2.52, -9.148], [-3.301, 7.716, -9.133], [-6.489, 7.752, -9.134], [-6.49, 10.427, -7.568], [-0.005, 5.207, -7.55], [-6.487, 5.19, -7.517], [-3.248, 5.156, -7.512], [-3.258, 3.188, -7.47], [-0.006, 3.238, -7.363], [-3.249, 8.452, -7.357], [-6.48, 8.467, -7.342], [-8.114, 5.841, -6.597], [1.615, 5.837, -6.602], [-1.631, 5.818, -6.587], [-4.863, 5.827, -6.58], [-1.65, 2.59, -6.508], [-1.609, 7.796, -6.497], [-8.108, 7.818, -6.461], [-4.865, 7.803, -6.454], [-1.617, 5.23, -4.682], [-1.624, 3.25, -4.664], [1.621, 5.246, -4.695], [1.619, 3.268, -4.635], [-4.858, 5.227, -4.676], [-4.855, 3.25, -4.661], [-8.1, 5.242, -4.69], [-4.857, 8.492, -4.634], [-3.239, 2.62, -3.74], [0.0, 5.866, -3.74], [0.0, 2.62, -3.74], [0.0, 0.64, -3.74], [-3.239, 7.846, -3.74], [-3.239, 5.866, -3.74], [-6.478, 7.846, -3.74], [-6.478, 5.866, -3.74], [0.0, 5.233, -1.87], [0.0, 3.253, -1.87], [0.0, 0.008, -1.87], [-6.478, 8.479, -1.87], [-3.239, 5.233, -1.87], [-3.239, 3.253, -1.87], [-6.478, 5.233, -1.87], [-3.239, 8.479, -1.87], [-1.619, 2.62, -0.935], [1.619, 5.866, -0.935], [1.619, 2.62, -0.935], [-8.097, 5.866, -0.935], [-4.858, 2.62, -0.935], [-1.619, 5.866, -0.935], [-4.858, 7.846, -0.935], [-4.858, 5.866, -0.935], [1.619, 5.233, 0.935], [1.619, 3.253, 0.935], [-8.097, 5.233, 0.935], [-4.858, 8.479, 0.935], [-1.619, 5.233, 0.935], [-1.619, 3.253, 0.935], [-4.858, 5.233, 0.935], [-4.858, 3.253, 0.935], [0.0, 2.62, 1.87], [0.0, 0.64, 1.87], [-6.478, 7.846, 1.87], [-6.478, 5.866, 1.87], [-3.239, 2.62, 1.87], [0.0, 5.866, 1.87], [-3.239, 7.846, 1.87], [-3.239, 5.866, 1.87], [0.0, 0.008, 3.74], [-6.478, 8.479, 3.74], [-6.478, 5.233, 3.74], [-3.239, 8.479, 3.74], [0.0, 5.233, 3.74], [0.0, 3.253, 3.74], [-3.239, 5.233, 3.74], [-3.239, 3.253, 3.74], [1.62, 2.638, 4.695], [-8.098, 5.886, 4.616], [-4.858, 7.851, 4.691], [-4.856, 5.877, 4.625], [-1.618, 2.624, 4.691], [1.611, 5.869, 4.658], [-4.858, 2.614, 4.688], [-1.614, 5.861, 4.664], [-8.107, 5.209, 6.446], [-4.846, 5.188, 6.454], [-1.584, 5.21, 6.522], [1.576, 5.231, 6.519], [1.627, 3.251, 6.58], [-1.63, 3.228, 6.581], [-4.854, 8.462, 6.583], [-4.851, 3.215, 6.584], [-0.001, 0.673, 7.321], [-6.477, 5.855, 7.31], [-3.24, 5.855, 7.35], [-0.007, 5.818, 7.528], [-6.472, 7.81, 7.529], [0.004, 2.645, 7.537], [-3.237, 2.564, 7.537], [-3.24, 7.816, 7.552], [-6.444, 10.37, 9.08], [-6.458, 5.159, 9.114], [-3.279, 5.17, 9.152], [-0.027, 5.198, 9.453], [-0.008, 3.224, 9.447], [-6.486, 8.434, 9.433], [-3.208, 3.207, 9.439], [-3.203, 8.442, 9.449], [-4.89, 5.965, 9.955], [-8.082, 5.868, 9.966], [1.72, 5.812, 10.107], [-1.731, 5.878, 10.14], [-8.114, 7.787, 10.376], [-1.604, 2.552, 10.393], [-1.575, 7.84, 10.458], [-4.851, 7.875, 10.556], [2.505, 5.065, 11.668], [-7.816, 5.002, 11.659], [-2.618, 5.404, 11.77], [-5.255, 5.351, 11.757], [-1.388, 2.432, 12.404], [1.316, 2.403, 12.421], [-4.11, 2.377, 12.395], [0.191, 4.964, 12.468], [0.471, 6.647, 13.661], [-3.836, 4.122, 13.671], [-1.265, 4.12, 13.683], [-0.097, 1.499, 13.74], [-6.427, 4.193, 13.768], [-5.747, 9.347, 13.739], [-7.196, 6.711, 13.844], [1.424, 4.037, 13.812], [-4.637, 6.819, 13.853], [-2.128, 6.858, 13.911], [-1.965, 2.765, 15.977], [-0.328, 5.365, 16.016], [-8.098, 5.396, 16.029], [0.606, 2.781, 16.003], [-5.486, 5.371, 16.04], [2.259, 5.386, 16.035], [-4.543, 2.76, 16.034], [-2.907, 5.354, 16.043], [-6.488, 8.001, 16.059], [-3.904, 8.003, 16.064], [-6.309, 4.069, 18.306], [0.482, 6.676, 18.299], [-3.713, 4.058, 18.315], [-4.69, 6.677, 18.299], [-5.658, 9.296, 18.328], [-0.166, 1.453, 18.29], [-1.124, 4.052, 18.316], [-2.098, 6.672, 18.296], [-7.292, 6.688, 18.275], [1.458, 4.073, 18.315], [-5.532, 5.368, 20.564], [-1.935, 2.736, 20.57], [-2.939, 5.362, 20.563], [-3.876, 7.964, 20.57], [-8.124, 5.369, 20.57], [0.654, 2.732, 20.565], [-0.348, 5.366, 20.564], [-4.528, 2.739, 20.57], [-6.472, 7.971, 20.566], [2.242, 5.368, 20.571]]}}], "notes_on_the_results": {"notes": ["at electron barriers under 0.37 eV the Fermi level is inside r²SCAN's own conduction band, whose electrons may hold the barrier up", "the search could add or remove atoms at the chemical potentials given, as if from a reservoir, and the interface energy includes what that gained; had the two crystals been their only source, with pure elements left over, the same cells would give 1.88 J/m², or less if those elements reacted in turn"]}, "run_times": ["structure search with the learned potential PET-MAD, 5 runs (146 to 205 atoms): 572 to 811 s each on 16 vCPUs (AMD EPYC, Intel Xeon).", "r²SCAN relaxation in our DFT code, 4 runs (146 to 205 atoms): 219 to 835 s each on 16 vCPUs (AMD EPYC, Intel Xeon).", "r²SCAN single point in our DFT code (146 atoms): 1,047 s on 16 vCPUs (Intel Xeon).", "r²SCAN single point in our DFT code (196 atoms): 129 s on 60 vCPUs (AMD EPYC).", "r²SCAN single point in our DFT code, 2 runs (190 to 205 atoms): 149 to 220 s each on 16 vCPUs (AMD EPYC)."]}